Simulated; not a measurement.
{"material": "amorphous SiO₂/largely crystalline HfO₂ with an oxide layer of 50% Ga and 50% Sc", "family": "dipole layers between amorphous silica and largely crystalline hafnia", "design": {"dopant": "Ga", "codopant": "Sc", "share": 50}, "added_cations_1e14_per_cm2": {"Ga": 3.63, "Sc": 3.63}, "method": "Learned potentials made this structure. NEP89 quenched the two films, and PET-MAD relaxed them, and then, with every mass set to 25 u, melted the middle of the stack at 5000 K, held it at 3200 K for 4.5 ps, cooled it to 1400 K in 9 ps and then to 100 K, and relaxed it. r²SCAN at 500 eV (PAW, Γ point, dipole correction) then relaxed it for up to 12 steps, towards 0.12 eV/Å. Atoms tagged 0 stayed where the potentials put them, and those tagged 2 moved as one body. The undoped stacks' and crystalline oxides' values were calculated beforehand in the DFT code, with the same PAW files. A threshold shift is the vacuum step of a blank, which is the same stack with a layer of HfO₂, less this stack's.", "check_against_measurements": "This method missed its check: for six elements, differences between mean shifts were 0.32 V off, where 0.25 was allowed and predicting no change gives 0.44. That supports a large change's direction, and not its size. The other quantities are unchecked. No measured shift was compared for Ga. Measured with Sc alone, in other stacks: −0.05 V for a whole film of its oxide, with fixed charge taken out (Adachi et al., ECS Transactions 11(4), 157, 2007).", "limits": "There is no silicon channel, gate metal or fixed charge, and the layer was put at the interface by hand. The potentials have no explicit long-range electrostatics. PET-MAD's energies favour large dipoles more than r²SCAN's do, so it probably exaggerates differences between layers. The slab's free faces can set its gap. The melt's height is fixed by an assumed volume for each oxide, which the added thickness mostly repeats.", "note": "This is one small glass. Its step scatters from glass to glass by 0.6 to 1.2 V, depending on the layer, so only the mean of many is a prediction. A state's shares are as the DFT code divides it among the atoms, and another division would give other shares.", "zero_of_the_shifts": "The blank only adds HfO₂ to HfO₂, which should shift nothing, yet its vacuum step lies 0.26 ± 0.05 V from that of the stack with no layer, for an unknown cause. So the zero of these shifts is unsure by about that much, and those from the blank were mostly more negative than the measured ones. This layer's mean shift is negative from the blank and positive from the stack with no layer, so the calculation doesn't show which way it moves a threshold.", "threshold_shift_of_all_cells_V": {"mean": -0.052, "standard_error": 0.061, "cells": 126, "mean_from_the_stack_with_no_layer": 0.207}, "r2SCAN": {"vacuum_step_hafnia_less_silica_eV": -2.12, "slab_gap_eV": 3.746, "highest_filled_state_shares": {"O": 0.95, "Si": 0.03, "Hf": 0.0, "Ga": 0.01, "Sc": 0.0}, "lowest_empty_state_shares": {"O": 0.46, "Si": 0.01, "Hf": 0.27, "Ga": 0.22, "Sc": 0.04}, "threshold_shift_V": 0.503, "largest_force_left_eV_per_angstrom": 0.115, "dopants": {"Ga": {"effective_coordination_number": 3.83, "oxygen_bond_angstrom": 1.857, "share_of_its_oxygens_on_Si": 0.57, "share_of_its_oxygens_on_Hf": 0.36}, "Sc": {"effective_coordination_number": 4.27, "oxygen_bond_angstrom": 2.053, "share_of_its_oxygens_on_Si": 0.31, "share_of_its_oxygens_on_Hf": 0.56}}, "Si_O_Si_bridges": 40, "oxygens_on_one_Si": 16, "O_O_bonds": 0}, "structure_from_the_learned_potentials": {"cell_angstrom": [10.5, 10.5, 29.0], "elements": "O O O O Si O Si O O O O O Si O O Si Si Si O Si Si O O O Si O Si O O Si O O O Si O O O O O Si Si O O Si O O O O O Si Si O O O O O O Si Si O Si O O O Si Si O O Si O O Si O O Hf Hf O O O O O O O O O Hf Hf O Hf O Hf Hf Hf Hf O O Hf O Hf O O O O O O O O Hf Hf O Hf Hf Hf O O O Hf O O O O O O Hf O Hf O O O O O O Hf Hf O O O Hf O O O O Hf Hf O Ga O O O Sc O O O Ga O Ga Sc O Ga Sc O O Sc O", "tags": "10110000110111101011100100001110110111110001000101110100000011100101001011211212112221121211122221221211121222221122222121121111121221211112221211111111111111111111", "positions_angstrom": [[2.893, 6.761, 11.083], [8.443, 6.073, 7.995], [5.899, 3.341, 11.574], [4.528, 8.518, 10.039], [9.724, 2.888, 8.476], [2.887, 0.908, 8.18], [4.263, 3.494, 7.148], [10.034, 6.24, 5.985], [0.704, 9.327, 10.35], [6.208, 7.972, 14.529], [4.219, 4.968, 6.482], [9.526, 6.638, 10.416], [3.546, 1.724, 9.397], [5.11, 5.781, 10.22], [9.663, 6.043, 12.981], [7.697, 0.242, 6.006], [2.239, 2.508, 11.983], [8.454, 5.959, 6.362], [9.662, 0.561, 11.887], [2.528, 4.923, 14.912], [4.553, 3.008, 16.096], [3.634, 6.554, 8.343], [2.22, 6.694, 6.179], [0.581, 2.767, 12.038], [1.938, 1.7, 7.094], [7.77, 4.581, 5.771], [6.352, 8.117, 6.265], [4.83, 7.526, 6.121], [7.801, 4.739, 10.393], [5.295, 9.864, 10.6], [8.584, 3.0, 12.226], [3.028, 2.708, 6.392], [8.919, 8.823, 9.117], [8.913, 5.496, 9.454], [8.655, 2.882, 7.289], [9.384, 2.035, 9.83], [3.284, 8.368, 13.181], [4.744, 10.214, 14.896], [2.387, 1.921, 10.48], [9.73, 2.109, 11.415], [7.491, 9.409, 8.649], [9.236, 10.458, 5.562], [0.541, 7.594, 8.08], [0.065, 9.684, 11.808], [6.641, 9.567, 5.533], [3.904, 3.24, 8.741], [10.012, 4.357, 9.111], [6.792, 9.844, 10.004], [6.643, 8.289, 7.848], [4.055, 6.95, 9.886], [7.326, 4.004, 11.767], [0.94, 9.856, 13.15], [7.672, 0.173, 7.64], [9.524, 8.559, 12.248], [0.144, 10.117, 7.847], [0.609, 8.67, 5.678], [5.844, 3.1, 6.977], [0.024, 8.908, 8.928], [0.727, 7.261, 6.479], [7.322, 1.73, 5.454], [9.005, 7.072, 11.915], [2.295, 5.984, 13.724], [3.004, 3.916, 12.042], [1.306, 0.767, 5.922], [0.179, 10.134, 6.217], [3.231, 6.874, 12.696], [0.671, 2.4, 7.895], [7.406, 7.241, 11.959], [3.73, 6.478, 6.746], [7.495, 7.1, 5.719], [4.681, 0.76, 10.002], [7.357, 3.101, 6.36], [6.865, 1.66, 18.23], [10.157, 2.015, 19.992], [7.396, 7.134, 23.118], [0.918, 3.533, 19.378], [7.816, 4.244, 18.716], [8.544, 1.885, 23.546], [4.965, 3.884, 17.491], [8.87, 3.636, 21.733], [9.353, 0.158, 17.913], [3.958, 4.128, 15.045], [3.294, 5.381, 23.544], [0.896, 3.632, 21.54], [0.857, 8.884, 23.499], [0.228, 0.216, 19.296], [7.477, 1.178, 16.233], [8.545, 8.883, 23.546], [6.126, 3.411, 19.209], [6.145, 3.637, 21.534], [2.715, 0.143, 17.174], [0.78, 2.398, 16.233], [0.803, 7.273, 19.468], [7.396, 3.635, 23.12], [3.3, 8.888, 23.543], [6.104, 8.886, 23.488], [4.736, 8.887, 22.013], [8.765, 5.051, 15.799], [9.988, 8.885, 22.024], [3.299, 1.885, 23.542], [1.314, 0.522, 15.585], [3.616, 3.635, 21.725], [0.081, 7.177, 17.514], [3.27, 2.081, 16.446], [4.684, 6.04, 12.85], [3.62, 7.135, 21.733], [2.661, 4.311, 19.1], [4.735, 1.887, 22.013], [7.399, 0.133, 23.12], [0.855, 1.886, 23.501], [9.987, 1.886, 22.025], [2.149, 3.633, 23.123], [5.867, 0.095, 19.272], [10.071, 8.81, 19.881], [8.868, 7.138, 21.728], [6.099, 5.386, 23.49], [2.149, 7.135, 23.124], [6.146, 7.133, 21.532], [0.898, 7.138, 21.539], [5.208, 5.404, 19.726], [3.619, 0.137, 21.726], [2.548, 7.069, 18.603], [7.332, 9.165, 19.239], [2.154, 0.134, 23.125], [0.086, 3.846, 17.581], [6.282, 7.41, 19.378], [4.934, 8.824, 19.954], [1.664, 9.556, 18.501], [4.974, 1.858, 19.934], [0.852, 5.389, 23.492], [7.005, 9.732, 16.726], [8.542, 5.387, 23.543], [4.733, 5.384, 22.015], [3.855, 5.572, 18.151], [6.103, 1.888, 23.487], [2.859, 8.812, 16.12], [10.41, 5.431, 19.734], [9.087, 5.312, 17.676], [9.547, 8.964, 15.72], [8.872, 0.135, 21.734], [0.898, 0.134, 21.544], [6.147, 0.134, 21.533], [8.685, 8.825, 17.487], [9.983, 5.388, 22.019], [7.277, 4.873, 13.198], [6.231, 9.781, 13.785], [5.95, 2.317, 15.66], [1.403, 1.648, 18.16], [5.177, 7.164, 17.676], [5.153, 8.775, 16.22], [5.395, 9.957, 12.193], [9.425, 1.858, 15.612], [2.746, 1.457, 13.069], [6.384, 6.611, 13.294], [7.712, 0.252, 14.369], [1.819, 7.498, 16.804], [9.904, 10.389, 14.549], [7.995, 6.972, 18.198], [4.568, 4.58, 11.468], [9.218, 4.526, 13.999], [2.581, 5.821, 16.328], [4.578, 10.275, 17.749], [2.905, 10.171, 13.878], [1.235, 3.904, 14.961]]}, "structure_after_r2SCAN": {"cell_angstrom": [10.5, 10.5, 29.0], "elements": "O O O O Si O Si O O O O O Si O O Si Si Si O Si Si O O O Si O Si O O Si O O O Si O O O O O Si Si O O Si O O O O O Si Si O O O O O O Si Si O Si O O O Si Si O O Si O O Si O O Hf Hf O O O O O O O O O Hf Hf O Hf O Hf Hf Hf Hf O O Hf O Hf O O O O O O O O Hf Hf O Hf Hf Hf O O O Hf O O O O O O Hf O Hf O O O O O O Hf Hf O O O Hf O O O O Hf Hf O Ga O O O Sc O O O Ga O Ga Sc O Ga Sc O O Sc O", "tags": "10110000110111101011100100001110110111110001000101110100000011100101001011211212112221121211122221221211121222221122222121121111121221211112221211111111111111111111", "positions_angstrom": [[2.848, 6.784, 10.986], [8.443, 6.073, 7.995], [5.788, 3.311, 11.443], [4.47, 8.572, 9.953], [9.724, 2.888, 8.476], [2.887, 0.908, 8.18], [4.263, 3.494, 7.148], [10.034, 6.24, 5.985], [0.718, 9.314, 10.337], [6.076, 7.951, 14.415], [4.219, 4.968, 6.482], [9.47, 6.609, 10.425], [3.54, 1.735, 9.381], [5.124, 5.856, 10.239], [9.542, 6.114, 12.994], [7.697, 0.242, 6.006], [2.141, 2.545, 11.907], [8.454, 5.959, 6.362], [9.648, 0.569, 11.876], [2.37, 4.868, 14.679], [4.377, 2.941, 15.867], [3.634, 6.554, 8.343], [2.22, 6.694, 6.179], [0.49, 2.822, 11.922], [1.938, 1.7, 7.094], [7.77, 4.581, 5.771], [6.352, 8.117, 6.265], [4.83, 7.526, 6.121], [7.742, 4.69, 10.298], [5.259, 9.889, 10.53], [8.473, 2.965, 12.143], [3.028, 2.708, 6.392], [8.92, 8.831, 9.134], [8.891, 5.477, 9.438], [8.655, 2.882, 7.289], [9.335, 2.0, 9.785], [3.234, 8.344, 13.099], [4.606, 10.204, 14.763], [2.364, 1.877, 10.453], [9.654, 2.104, 11.363], [7.491, 9.409, 8.649], [9.236, 10.458, 5.562], [0.541, 7.594, 8.08], [0.014, 9.667, 11.753], [6.641, 9.567, 5.533], [3.904, 3.24, 8.741], [10.012, 4.357, 9.111], [6.782, 9.828, 10.009], [6.643, 8.289, 7.848], [4.049, 6.992, 9.85], [7.218, 3.964, 11.65], [0.886, 9.768, 13.087], [7.672, 0.173, 7.64], [9.401, 8.604, 12.165], [0.144, 10.117, 7.847], [0.609, 8.67, 5.678], [5.844, 3.1, 6.977], [0.024, 8.908, 8.928], [0.727, 7.261, 6.479], [7.322, 1.73, 5.454], [8.901, 7.096, 11.882], [2.133, 5.983, 13.545], [2.901, 3.955, 11.919], [1.306, 0.767, 5.922], [0.179, 10.134, 6.217], [3.147, 6.863, 12.598], [0.671, 2.4, 7.895], [7.305, 7.266, 11.884], [3.73, 6.478, 6.746], [7.495, 7.1, 5.719], [4.716, 0.806, 9.937], [7.357, 3.101, 6.36], [6.689, 1.641, 18.023], [9.939, 1.995, 19.736], [7.187, 7.102, 22.854], [0.726, 3.508, 19.129], [7.617, 4.226, 18.514], [8.335, 1.853, 23.282], [4.782, 3.84, 17.246], [8.661, 3.604, 21.469], [9.14, 0.154, 17.658], [3.78, 4.048, 14.805], [3.085, 5.349, 23.28], [0.687, 3.6, 21.276], [0.648, 8.852, 23.235], [-0.002, 0.196, 19.051], [7.341, 1.155, 16.033], [8.336, 8.851, 23.282], [5.929, 3.364, 18.963], [5.936, 3.605, 21.27], [2.507, 0.088, 16.997], [0.627, 2.368, 16.017], [0.632, 7.28, 19.2], [7.187, 3.603, 22.856], [3.091, 8.856, 23.279], [5.894, 8.854, 23.224], [4.527, 8.855, 21.749], [8.524, 4.976, 15.63], [9.778, 8.853, 21.76], [3.09, 1.853, 23.278], [1.122, 0.47, 15.439], [3.406, 3.603, 21.461], [-0.084, 7.087, 17.268], [3.093, 2.021, 16.24], [4.57, 6.001, 12.811], [3.411, 7.103, 21.469], [2.477, 4.253, 18.844], [4.526, 1.855, 21.749], [7.19, 0.101, 22.856], [0.646, 1.854, 23.237], [9.778, 1.854, 21.761], [1.94, 3.601, 22.859], [5.681, 0.056, 19.012], [9.831, 8.776, 19.605], [8.659, 7.106, 21.464], [5.89, 5.354, 23.226], [1.94, 7.103, 22.86], [5.937, 7.101, 21.268], [0.689, 7.106, 21.275], [4.994, 5.369, 19.498], [3.41, 0.106, 21.462], [2.371, 7.012, 18.347], [7.134, 9.117, 19.043], [1.945, 0.102, 22.861], [-0.095, 3.818, 17.336], [6.088, 7.363, 19.143], [4.729, 8.778, 19.697], [1.466, 9.5, 18.348], [4.765, 1.814, 19.68], [0.642, 5.357, 23.228], [6.806, 9.721, 16.561], [8.332, 5.356, 23.279], [4.524, 5.352, 21.751], [3.678, 5.524, 17.909], [5.894, 1.856, 23.223], [2.673, 8.769, 15.942], [10.225, 5.416, 19.488], [8.9, 5.278, 17.478], [9.363, 8.899, 15.543], [8.663, 0.103, 21.47], [0.689, 0.102, 21.28], [5.938, 0.102, 21.269], [8.471, 8.792, 17.29], [9.774, 5.356, 21.755], [7.166, 4.854, 13.054], [6.106, 9.741, 13.676], [5.784, 2.261, 15.457], [1.211, 1.61, 17.952], [5.006, 7.103, 17.44], [4.954, 8.725, 16.05], [5.245, 9.989, 12.122], [9.277, 1.846, 15.4], [2.585, 1.527, 13.049], [6.279, 6.587, 13.186], [7.586, 0.211, 14.217], [1.645, 7.411, 16.544], [9.768, 10.334, 14.393], [7.803, 6.94, 17.976], [4.489, 4.587, 11.377], [9.098, 4.499, 13.861], [2.43, 5.756, 16.097], [4.373, 10.229, 17.541], [2.834, 10.176, 13.714], [1.057, 3.883, 14.735]]}, "run_times": ["melt and quench of 2 cells with the learned potential PET-MAD, 64 runs (164 atoms): 2,582 to 6,351 s each on 4 vCPUs (AMD EPYC, Intel Xeon).", "r²SCAN relaxation, 127 runs (164 atoms): 113 to 1,102 s each on 16 vCPUs (AMD EPYC, Intel Xeon).", "HSE06 single point, 4 runs (164 atoms): 692 to 893 s each on 16 vCPUs (AMD EPYC, Intel Xeon)."]}